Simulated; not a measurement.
{"formula": "Mg2Pd9Sn", "space_group": "P4/mmm", "property": "orbital make-up of the electronic states", "method": {"name": "r²SCAN, with Löwdin's projections of the states", "program": "our DFT code", "known_error": "In our tests on 61 crystals, our DFT code and VASP agreed within 0.05 eV on a centre and 1 point on a share nine times in ten, but another choice of orbitals often changes a share by 10 to 60% of itself, and typically moves a centre by 0.1 eV, or by 0.3 for an early metal's d and 0.7 for a metal's p."}, "notes": ["Our DFT code projects the states on free atoms' orbitals, made orthogonal by Löwdin's method, and our own script averages over energy, so counts and shares are approximate.", "A shell's centre is the mean energy of the middle 80% of its filled states, over all its element's atoms, and its marks are the means around their 10% and 90% points. Its count includes its share of the bonds, so a formally empty shell has one too.", "Energies are from the Fermi level, and states are counted down to −12 eV, or −17 for Sn 5s and Sn 5p. A shell may have gaps between its marks, so its centre is a mean and needn't be a level. Weight in a distant band can pull a mark far out, and the centre too.", "Densities of states are of both spins, and are converged to about 5%, except beside narrow peaks and in dips. Those at the Fermi level are averaged over about 0.1 eV, so beside a steep edge they take in its tail.", "The rest of the states lies in shells that aren't named, such as most elements' outer s, or in no orbital, as between the atoms. Most metals' empty p shells aren't projected on, so their neighbours' counts and shares take in part of that weight.", "These states are calculated without spin–orbit coupling, which would split Sn 5p."], "values": {"filled_shells": {"Pd 4d": {"electrons_per_atom": 9.4, "centre_eV": -2.58, "lower_mark_eV": -4.4, "upper_mark_eV": -0.8}, "Sn 5s": {"electrons_per_atom": 1.4, "centre_eV": -7.48, "lower_mark_eV": -9.5, "upper_mark_eV": -0.7}, "Sn 5p": {"electrons_per_atom": 2.4, "centre_eV": -4.26, "lower_mark_eV": -5.8, "upper_mark_eV": -1.3}}, "states_at_the_fermi_level_per_eV_per_atom": 0.88, "mean_states_per_eV_per_atom_in_ranges_from_the_fermi_level": {"−1.5 to 0 eV": 1.3, "−0.3 to 0 eV": 1.02, "0 to 0.3 eV": 0.56, "0 to 1.5 eV": 0.28}, "shares_at_the_fermi_level_percent": {"Pd 4d": 79, "Sn 5p": 2, "Sn 5s": 1, "the rest": 18}, "states_at_the_fermi_level_per_eV_per_atom_of_its_element": {"Pd 4d": 0.92, "Sn 5s": 0.15, "Sn 5p": 0.22}}, "structure": {"cell": {"a": 3.975, "c": 11.756}, "sites": [["Mg", "2g", 0, 0, 0.3357], ["Pd", "1c", 0.5, 0.5, 0], ["Pd", "2e", 0, 0.5, 0.5], ["Pd", "2h", 0.5, 0.5, 0.3353], ["Pd", "4i", 0, 0.5, 0.1692], ["Sn", "1a", 0, 0, 0]], "relaxed_in": "r²SCAN", "starting_structure": "a calculated one from the Alexandria database"}, "ground_state": {"method": "r²SCAN", "program": "our DFT code", "energy_above_hull_meV_per_atom": 15, "magnetic_order": "none"}, "notes_on_the_results": {"notes": ["Within 1.5 eV of the Fermi level the density of states, per eV and atom and averaged over about 0.1 eV, is highest (2.40) at the lower end of that range. Within 1.5 eV of the Fermi level it is lowest (0.16) at +0.85 eV."]}, "run_times": {"this_property": ["Our DFT code, r²SCAN single point with density of states (12 atoms, 243 k-points, 1,734-point k-mesh for the density of states): 14 s on 16 vCPUs (AMD EPYC)."]}}